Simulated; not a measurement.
{"formula": "C26H38N6S2", "space_group": "P-1", "property": "Bader charges", "method": {"name": "r²SCAN+rVV10, with Bader's analysis of the density", "program": "our DFT code", "known_error": "In our tests on over 100 crystals, our DFT code's and VASP's mean charges of an element differed by 0.01 e in the median, and by about 0.3 e at most, in perchlorates, where our DFT code's match a calculation with all the electrons."}, "notes": ["Sites are numbered by element in the order of the structure's list, and are given only where an element's atoms differ by 0.05 e or more.", "A Bader charge is not an oxidation state: in a salt it's usually smaller, and in an alloy it also counts how the atoms share the space.", "Our own script averages the atoms' charges, and gives any maximum of the density on a bond between two like atoms of a non-metal or metalloid to those atoms.", "The remaining notes are on the crystal's structure and ground state.", "In a crystal of molecules, the gap in r²SCAN+rVV10 was typically 35 to 45% narrower than by G₀W₀ in our tests."], "structure": {"cell": {"a": 7.77, "b": 8.793, "c": 10.518, "alpha": 72.11, "beta": 76.43, "gamma": 67.06}, "sites": [["C", "2i", 0.0233, 0.3611, 0.1148], ["C", "2i", 0.034, 0.69, 0.381], ["C", "2i", 0.0549, 0.7666, 0.4716], ["C", "2i", 0.1012, 0.1512, 0.447], ["C", "2i", 0.1454, 0.3064, 0.6244], ["C", "2i", 0.188, 0.3955, 0.0168], ["C", "2i", 0.1884, 0.9135, 0.8812], ["C", "2i", 0.2026, 0.6056, 0.2896], ["C", "2i", 0.2753, 0.7912, 0.7885], ["C", "2i", 0.2793, 0.1468, 0.4541], ["C", "2i", 0.3013, 0.226, 0.5422], ["C", "2i", 0.3074, 0.605, 0.8586], ["C", "2i", 0.3063, 0.8187, 0.1053], ["H", "2i", 0.0068, 0.5788, 0.8007], ["H", "2i", 0.0634, 0.224, 0.157], ["H", "2i", 0.0568, 0.8985, 0.9387], ["H", "2i", 0.0863, 0.0876, 0.379], ["H", "2i", 0.1645, 0.3665, 0.6937], ["H", "2i", 0.1523, 0.0432, 0.8185], ["H", "2i", 0.1941, 0.7642, 0.4758], ["H", "2i", 0.1652, 0.6758, 0.0826], ["H", "2i", 0.1956, 0.4856, 0.2854], ["H", "2i", 0.184, 0.8344, 0.7103], ["H", "2i", 0.2282, 0.3215, 0.9402], ["H", "2i", 0.3103, 0.3513, 0.0703], ["H", "2i", 0.3319, 0.5779, 0.3296], ["H", "2i", 0.3484, 0.5297, 0.7828], ["H", "2i", 0.3892, 0.977, 0.9406], ["H", "2i", 0.3998, 0.0807, 0.3912], ["H", "2i", 0.4107, 0.8023, 0.7361], ["H", "2i", 0.4255, 0.5546, 0.9172], ["H", "2i", 0.4394, 0.2251, 0.548], ["N", "2i", 0.1442, 0.5773, 0.9527], ["N", "2i", 0.2145, 0.7069, 0.1511], ["N", "2i", 0.3088, 0.9007, 0.974], ["S", "2i", 0.4181, 0.8597, 0.2057]], "relaxed_in": "r²SCAN+rVV10", "starting_structure": "a measured one from the Crystallography Open Database"}, "values": {"mean_charges_e": {"C": 0.18, "H": 0.08, "N": -1.23, "S": -0.17}, "charges_of_unlike_sites_e": {"C1": 0.34, "C2": -0.01, "C3": -0.05, "C4": -0.05, "C5": -0.05, "C6": 0.34, "C7": 0.36, "C8": 0.38, "C9": 0.02, "C10": -0.06, "C11": -0.05, "C12": 0.34, "C13": 0.87, "H1": -0.01, "H2": 0.04, "H3": 0.03, "H4": 0.06, "H5": 0.04, "H6": 0.06, "H7": 0.05, "H8": 0.48, "H9": 0.04, "H10": 0.01, "H11": 0.02, "H12": 0.02, "H13": 0.06, "H14": 0.02, "H15": 0.46, "H16": 0.05, "H17": 0.02, "H18": 0.0, "H19": 0.06, "N1": -1.1, "N2": -1.3, "N3": -1.29}, "mean_basin_volumes_Å3": {"C": 9.2, "H": 6.2, "N": 12.1, "S": 32.1}}, "ground_state": {"method": "r²SCAN+rVV10", "program": "our DFT code", "energy_above_hull_meV_per_atom": 136, "magnetic_order": "none"}, "notes_on_the_results": {"notes": ["The basins leave out 2% of the cell, where the density is under 0.001 electrons per bohr³."]}, "run_times": {"this_property": ["Our DFT code, r²SCAN+rVV10 single point with Bader charges (72 atoms, 75 k-points): 33 s on 16 vCPUs (AMD EPYC)."]}}